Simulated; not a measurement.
{"film": "amorphous GeS₂", "guest": "Pd", "method": "Plane-wave PAW DFT in our DFT code, at Γ, in fixed periodic cells with one added atom of the guest. Many starts were proposed by a learned potential, and r²SCAN found every structure here, with a cutoff of 330 eV, coarse grids and a held total spin. Energies are single points at those structures, with a free spin and the program's search for lower electronic states, in r²SCAN, r²SCAN+rVV10 and PBEsol at 570 eV, and in HSE06 and DD-PBE0 at 510 eV. (The cutoffs are smooth, and the program's warnings quote their upper ends, 10% higher.) Another method may prefer another site, spin or path than r²SCAN's. DD-PBE0 is PBE0 with 1/ε∞ of exact exchange, here 0.23. A full shell with a wide gap was tested for a magnetic state only in r²SCAN. There is no spin–orbit coupling, and no thermal or zero-point term. A cell's highest filled and lowest empty Kohn–Sham levels are given where they lie at the guest, shifted for its images, which can put them outside the gap.", "cells": "The film is modelled by 6 periodic cells, with no surface, which were chosen from 10 for a low energy and a wide gap. First a learned NEP potential quenched them from the melt at a median rate of about 0.5 K/ps under 0.3 GPa, and the learned PET-MAD-S 1.6 annealed those. r²SCAN, in an earlier build of our DFT code, then aged each by keeping whichever of over 100 local disturbances lowered it, and r²SCAN+rVV10 relaxed it to zero stress. This record uses 2 of them. ", "check_against_measurements": "We found no measured energy of solution or charge level to check these against. In As₂Se₃, cells with Cu, Ag or Au are stablest at −1 at mid-gap, while tracers of all three drift as about +1 in the real glass. In HSE06, +1 lies under 0.1 eV higher (4% of the gap or less). The guest's Bader charge is nearly the same at both, so the glass holds the two further electrons. Ten ions' bonds in silica, two silicate glasses and As₂Se₃ were a mean of 3.7% from those in X-ray absorption, and mostly too long, which missed our mark of 3%. The measured ions have compensating charges nearby, which these lack, and six are in a glass of another composition.", "known_errors": "Cells scatter by a median 0.14 eV, and in 10 trials another seed's first search moved the stablest energy by a mean of 0.15 eV (each about 6% of a typical one), and at worst by 0.65 eV. In cells four times as large, 9 energies at charge +1 moved by a mean of 0.02 eV (about 1%), 16 at +2 by 0.10 eV (2%), and 10 at higher charges by 0.25 eV (5%), and at worst by 0.53 eV. About a tenth of charged sites have a potential that is centred away from the guest, and can be further off. VASP's r²SCAN, at the same structures, differed from 21 energies of solution by a mean of 0.04 eV (1.5%). A search twice as hard found a site over 0.1 eV lower for 16 of 81 charges, and ended that much higher for 3. Real films have rarer and deeper sites, and other defects, than a few small cells do, and their density may differ.", "film_alone": {"atoms_in_a_cell": {"Ge": 34, "S": 68}, "density_g_per_cm3": 2.77, "r²SCAN_permittivity_at_Γ_as_a_median_of_three_cells": {"static": 6.29, "optical": 4.33}, "flaws_summed_over_these_cells": {"Ge with 2 bonds": 3, "Ge with 3 bonds": 2}}, "definitions": "An energy of solution is that of moving one atom from its own crystal (fcc Pd, relaxed in each semilocal method on a dense mesh), or from the vacuum, to the lowest site found in a cell. Any electrons go to or from the middle of that method's gap. A real contact sets another Fermi level, and each eV higher adds the charge × 1 eV, so a negative energy needn't mean that the metal dissolves. A charge is the whole cell's, and needn't be the guest's oxidation state. Its images are corrected by Kumagai and Oba's scheme. Charges from −1 to +2 were tried. A learned potential relaxed over 100 starts in a cell, in its voids and its bonds, and at each charge r²SCAN relaxed the lowest few and some others. The guest replaces no atom, so a slow reaction with the film could end lower. A charge has values only if r²SCAN leaves no loose electron, hole or spin in the film in at least half of the cells, though the film's own bonds may take up or give a pair of electrons. A level under 0 or over the gap lies in a band. Two of the film's atoms count as bonded up to 0.33 Å over their covalent radii's sum, unless both are Si, Ge, B or P and they share two or more N, O or C neighbours. A bond is listed as broken or made only if their distance also changes by over 0.5 Å, and a metal's contacts with metals, Si or Ge aren't listed.", "stablest_charge_at_mid-gap": {"r²SCAN": "0", "r²SCAN+rVV10": "0", "PBEsol": "0", "HSE06": "0", "DD-PBE0": "0"}, "its_mean_energy_of_solution_eV": {"from_its_crystal": {"r²SCAN": -0.48, "r²SCAN+rVV10": -0.49, "PBEsol": -0.55}, "from_the_free_atom": {"r²SCAN": -4.58, "r²SCAN+rVV10": -4.93, "PBEsol": -4.99, "HSE06": -3.65, "DD-PBE0": -3.67}}, "references'_moments_μB": {"an_atom_of_its_crystal": {"r²SCAN": 0.4, "r²SCAN+rVV10": 0.4, "PBEsol": 0.2}}, "methods_agree_on": {"the_stablest_charge": true, "the_sign_from_its_crystal": true, "the_sign_from_the_free_atom": true}, "by_charge": {"−1": {"mean_from_its_crystal_eV": {"r²SCAN+rVV10": 0.05}, "mean_from_the_free_atom_eV": {"r²SCAN": -4.04, "r²SCAN+rVV10": -4.39, "PBEsol": -4.4, "HSE06": -3.05, "DD-PBE0": -3.08}, "r²SCAN_lowest_sites": {"cell 1": {"from_its_crystal_eV": 0.07, "charge_correction_in_that_eV": 0.21, "film's_bonds_changed": {"broken": {"Ge–S": 1}}, "neighbours_Å": "S 2.31, S 2.35, Ge 2.37, S 2.57", "guest's_Bader_charge_e": 0.16, "cell's_moment_μB": 1.0, "guest's_Hirshfeld_moment_μB": 0.02, "highest_filled_level": {"share_on_the_guest": 0.04}, "atoms_within_3.6_Å_of_the_guest_xyz": "S -1.93 0.55 1.13; S 1.69 -0.70 -1.48; Ge -0.39 -2.33 0.17; S 1.41 2.05 0.67; Ge 0.46 -1.97 -2.88; S 1.33 -2.96 1.41"}, "cell 2": {"charge_correction_in_that_eV": 0.16, "film's_bonds_changed": "none", "neighbours_Å": "Ge 2.39, S 2.43, S 2.44, S 2.69", "guest's_Bader_charge_e": 0.11, "cell's_moment_μB": 1.0, "guest's_Hirshfeld_moment_μB": 0.38, "highest_filled_level": {"share_on_the_guest": 0.28}, "lowest_empty_level": {"share_on_the_guest": 0.31}, "atoms_within_3.6_Å_of_the_guest_xyz": "Ge 1.86 -0.73 1.30; S -1.13 0.16 2.14; S 1.26 0.36 -2.05; S -2.34 -1.16 -0.62; Ge -1.44 -3.17 -0.16; S 0.73 -3.45 -0.66"}}}, "0": {"mean_from_its_crystal_eV": {"r²SCAN": -0.48, "r²SCAN+rVV10": -0.49, "PBEsol": -0.55}, "mean_from_the_free_atom_eV": {"r²SCAN": -4.58, "r²SCAN+rVV10": -4.93, "PBEsol": -4.99, "HSE06": -3.65, "DD-PBE0": -3.67}, "r²SCAN_lowest_sites": {"cell 1": {"from_its_crystal_eV": -0.74, "film's_bonds_changed": {"broken": {"Ge–S": 1}}, "neighbours_Å": "S 2.33, S 2.35, Ge 2.38, S 2.51", "guest's_Bader_charge_e": 0.18, "cell's_moment_μB": 0, "lowest_empty_level": {"share_on_the_guest": 0.21}, "atoms_within_3.6_Å_of_the_guest_xyz": "S -1.76 0.55 1.43; S 1.55 -0.72 -1.62; Ge -0.45 -2.34 0.03; S 1.40 2.05 0.37; S 1.25 -3.04 1.23"}, "cell 2": {"film's_bonds_changed": "none", "neighbours_Å": "S 2.37, Ge 2.38, S 2.43, S 2.66", "guest's_Bader_charge_e": 0.15, "cell's_moment_μB": 0, "lowest_empty_level": {"share_on_the_guest": 0.28}, "atoms_within_3.6_Å_of_the_guest_xyz": "S -1.07 0.21 2.10; Ge 1.94 -0.55 1.26; S 1.24 0.41 -2.05; S -2.37 -1.00 -0.66; S 0.69 -3.22 -0.73; Ge -1.49 -3.02 -0.20"}}}, "+2": {"mean_from_its_crystal_eV": {"r²SCAN": 1.07, "r²SCAN+rVV10": 1.08, "PBEsol": 0.84}, "mean_from_the_free_atom_eV": {"r²SCAN": -3.03, "r²SCAN+rVV10": -3.36, "PBEsol": -3.6, "HSE06": -2.22, "DD-PBE0": -2.24}, "r²SCAN_lowest_sites": {"cell 1": {"from_its_crystal_eV": 1.16, "charge_correction_in_that_eV": 0.75, "film's_bonds_changed": "none", "neighbours_Å": "S 2.28, S 2.32, Ge 2.38, S 2.48", "guest's_Bader_charge_e": 0.2, "cell's_moment_μB": 0, "lowest_empty_level": {"share_on_the_guest": 0.23}, "atoms_within_3.6_Å_of_the_guest_xyz": "S -1.31 1.79 0.53; S 1.28 -1.93 -0.23; Ge -1.94 -1.00 0.96; S 1.64 1.24 -1.39; Ge 2.30 -0.84 -1.99; S -1.55 -0.79 3.14"}, "cell 2": {"from_its_crystal_eV": 0.98, "charge_correction_in_that_eV": 0.78, "film's_bonds_changed": "none", "neighbours_Å": "S 2.33, Ge 2.36, S 2.39, S 2.55, Ge 2.84", "guest's_Bader_charge_e": 0.16, "cell's_moment_μB": 0, "lowest_empty_level": {"share_on_the_guest": 0.24}, "atoms_within_3.6_Å_of_the_guest_xyz": "S -0.96 1.08 1.82; Ge 2.14 0.19 0.98; S 0.83 -2.04 -0.95; S -2.35 -0.44 -0.87; Ge -1.38 -2.43 -0.47"}}}}, "charges_with_no_value": {"+1": "In r²SCAN a hole lies in the film, or in a new bond between its anions, in most or all of the cells."}, "doubts": ["Some of these results are doubtful; see the notes after them."], "notes_on_the_results": {"doubts": ["At charge −1 in cell 1, the program questions the state or energy in r²SCAN, r²SCAN+rVV10 and PBEsol (unconfirmed_state).", "At charge −1 in cell 1, the guest binds to or undoes a flaw of the cell's own (Ge with 2 bonds), which may hold some of the charge, and may be rarer in a real film.", "At charge −1 in cell 2, the guest binds to or undoes a flaw of the cell's own (Ge with 3 bonds), which may hold some of the charge, and may be rarer in a real film.", "At charge −1 in cell 2, the film ends 0.37 eV lower in r²SCAN once the guest is taken out again, and that gain isn't counted.", "At charge 0 in cell 1, the guest binds to or undoes a flaw of the cell's own (Ge with 2 bonds), which may hold some of the charge, and may be rarer in a real film.", "At charge 0 in cell 2, the guest binds to or undoes a flaw of the cell's own (Ge with 3 bonds), which may hold some of the charge, and may be rarer in a real film.", "At charge 0 in cell 2, the film ends 0.37 eV lower in r²SCAN once the guest is taken out again, and that gain isn't counted.", "At charge +2 in cell 1, the guest binds to or undoes a flaw of the cell's own (Ge with 2 bonds), which may hold some of the charge, and may be rarer in a real film.", "At charge +2 in cell 2, the guest binds to or undoes a flaw of the cell's own (Ge with 3 bonds), which may hold some of the charge, and may be rarer in a real film."]}, "run_times": ["the guest's starting places, by geometry alone, 2 runs: 10 to 16 s each on 4 vCPUs (AMD EPYC 9755).", "relaxations with a learned potential, and not DFT, 16 runs (103 atoms): 2 to 14 s each on one shared H100.", "relaxations at each charge, in r²SCAN at the searches' cutoff, in our DFT code, 2 runs (103 atoms): 150 s each on one H100.", "single points in r²SCAN, then r²SCAN+rVV10, then PBEsol, with the search for lower states, in our DFT code, 8 runs (102 to 103 atoms): 80 to 1,247 s each on 8 vCPUs (AMD EPYC, AMD EPYC 9755).", "single points in HSE06, then DD-PBE0, with the search for lower states, in our DFT code, 2 runs (102 atoms): 15 to 22 s each on one H200.", "single points in HSE06, then DD-PBE0, with the search for lower states, in our DFT code, 6 runs (103 atoms): 40 to 63 s each on one H100.", "relaxations of the film with the guest taken out, in r²SCAN at the searches' cutoff, in our DFT code, 2 runs (102 atoms): 455 to 750 s each on 4 vCPUs (AMD EPYC 9755).", "single points in r²SCAN, with the search for lower states, in our DFT code (102 atoms): 197 s on 8 vCPUs (AMD EPYC 9755).", "the free atom in r²SCAN, in our DFT code (1 atoms): 465 s on 8 vCPUs (AMD EPYC).", "the free atom in r²SCAN+rVV10, in our DFT code (1 atoms): 400 s on 8 vCPUs (AMD EPYC).", "the free atom in PBEsol, in our DFT code (1 atoms): 123 s on 8 vCPUs (AMD EPYC).", "the free atom in HSE06, in our DFT code (1 atoms): 120 s on 8 vCPUs (AMD EPYC).", "the free atom in DD-PBE0, in our DFT code (1 atoms): 95 s on 8 vCPUs (AMD EPYC 9755).", "the guest's own crystal, relaxed in r²SCAN, in our DFT code (1 atoms): 10 s on 8 vCPUs (AMD EPYC).", "the guest's own crystal, relaxed in r²SCAN+rVV10, in our DFT code (1 atoms): 13 s on 8 vCPUs (AMD EPYC).", "the guest's own crystal, relaxed in PBEsol, in our DFT code (1 atoms): 11 s on 8 vCPUs (AMD EPYC)."]}